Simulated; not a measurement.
{"formula": "ThGeO4", "space_group": "I4_1/amd", "property": "large polarons", "method": {"name": "r²SCAN, by Fröhlich's model and Feynman's solution of it, from the band masses, the Born charges and the vibrations at Γ", "program": "dft", "known_error": "In our tests on six simple semiconductors and halides, the electrons' coupling lay within 20% of the value that follows from measurements in five (listed by Devreese, arXiv:cond-mat/0004497) and was half of it in CuCl (whose measured phonon we took from memory), and holes, edges of d or f bands and compounds of Pb, Bi or Po weren't tested."}, "notes": ["Spin–orbit coupling is left out. Where an edge is made of the levels of Th, other than s levels, it can change that carrier's mass severalfold, and the other values change with the mass.", "Masses are in electron masses, at the polar phonons' energy from each band edge, and α is the Fröhlich coupling. The model leaves out short-range forces, which can trap a carrier whatever its α.", "Here k is in the reciprocal vectors of the cell that is given.", "The remaining notes are on the crystal's structure and ground state.", "The gap in r²SCAN is typically 20 to 30% too narrow, by our tests."], "values": {"electron_frohlich_coupling": 2.17, "electron_polaron_binding_meV": 146, "electron_polaron_mass_m_e": 0.87, "hole_frohlich_coupling": 4.26, "hole_polaron_binding_meV": 297, "hole_polaron_mass_m_e": null, "mean_longitudinal_polar_phonon_meV": 65}, "structure": {"origin_choice": 2, "cell": {"a": 7.258, "c": 6.556}, "sites": [["Th", "4a", 0, 0.75, 0.125], ["Ge", "4b", 0, 0.25, 0.375], ["O", "16h", 0, 0.0682, 0.1981]], "relaxed_in": "r²SCAN", "starting_structure": "a measured one from the Crystallography Open Database"}, "ground_state": {"method": "r²SCAN", "program": "dft", "energy_above_hull_meV_per_atom": 0, "magnetic_order": "none"}, "notes_on_the_results": {"notes": ["ε∞ is 3.72 and ε₀ is 13.7, and 1/ε∞ − 1/ε₀, as a mean over directions, is 0.196. The longitudinal polar modes that screen most lie between 34 and 102 meV. One mean stands for them only roughly.", "Electrons, at Γ: the conductivity mass is 0.56, and α uses ⟨√m⟩² = 0.56. Summed over the polar modes, α is 2.17, and with a mean phonon of 65 meV the length √(ħ/2mω) is 10.2 Å. The polaron is bound by 146 meV, and its mass is 0.87.", "Holes, at the zone-boundary point k = (1, 0, 0): the conductivity mass is 1.1, and α uses ⟨√m⟩² = 2.2, over 2 bands. Summed over the polar modes, α is 4.26, and with a mean phonon of 66 meV the length √(ħ/2mω) is 5.1 Å. The polaron is bound by 297 meV, and its mass is 3.3. The bands' mixing, which is left out, would make the polaron heavier. By direction and band, the masses run from about 0.31 to 18 or more, so one mass stands for them only roughly. So heavy a carrier, with so short a length, may really be a small polaron, which this model doesn't describe. Many carriers would lie further from the edge than the band was followed, so the conductivity mass and the polaron's mass are rough. The band is no ellipsoid, and by a rough estimate its warping could change the polaron's mass by over a fifth. So the polaron's mass counts as no value.", "Each band within 0.12 eV of an edge is calculated out to 0.4 Å⁻¹ from it, and interpolated smoothly between the calculated directions. The conductivity mass is from the carriers' mean squared speed in those bands, by Boltzmann's weights. Their kT is set to two fifths of the phonons' energy, so that a parabolic band's current would be carried at that energy.", "For the coupling and the range of masses, a band is taken as a parabola in each direction, which understates α and the polaron's mass where it flattens further out. Where it doesn't reach the phonons' energy, the parabola is fitted where it comes nearest to that, and is rough. In the coupling, a split-off band counts by its Boltzmann factor at 300 K, or is left out if it's over 0.04 eV away and flat in some direction. A polaron's mass is the conductivity mass times the factor that Feynman's whole solution gives for the ellipsoid that best fits its band."]}, "run_times": {"this_property": ["r²SCAN DFPT Γ-point phonons, permittivity and Born charges with their ground state (12 atoms, 4×4×4 k-mesh, further k-points of its own for the field's response): 44 s on 4 vCPUs (Intel Xeon 6975P-C).", "r²SCAN single point with band energies, 2 runs (12 atoms, 4×4×4 k-mesh, bands at 49 k-points): 17 s each on 4 vCPUs (Intel Xeon).", "r²SCAN single point with band energies (12 atoms, 4×4×4 k-mesh, bands at 169 k-points): 23 s on 4 vCPUs (Intel Xeon).", "Together these used 6.7 vCPU-minutes."]}}